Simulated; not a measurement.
{"series": "A molecule breaks one of a surface atom's bonds (the proton's relay: none; the surface: β-Si₃N₄(0001) with 6.0 NH₂ and 6.0 NH per nm²; the site: 1; the bond: to NH₂; the atom's end groups: (NH₂); the atom's bonds to the solid: 3; the reacting element: Ti)", "what_changes": "the etchant", "about": "These values are gathered from the members' own records, and the series may have further members that aren't given here. A pair of members is compared in the methods that have both. The methods disagree on it if two put it in opposite orders, each by more than any stated margin, and it's otherwise too close to tell if one is within that margin. Signs are counted likewise. A percentage is null where the mean size is within the margin. Agreement between methods doesn't show that they're right.", "quantities": [{"quantity": "the adsorption energy, in eV", "methods_and_checks": ["Plane-wave PAW DFT on slabs in VASP 6.6.1, with no zero-point terms. A learned potential proposed the structures, r²SCAN+rVV10 converged them, and any other method is a single point on those. Where 17 saddles from the same search were set against experiments, mostly for small molecules on silicon and metals, r²SCAN+rVV10's energy from the gas was off by 0.38 eV on average (70% of their mean size), and too low in 16. Against seven measured activation energies of eliminations from silanes, halodisilanes and germanes in the gas, r²SCAN+rVV10 with zero-point terms was off by 0.18 eV on average (8%), and missed our mark on the changes between like reactions (0.28 eV off, or about 100% of their mean size). On those molecules ωB97M-V (7%) and CCSD(T) (5%) met our marks. The highest step of one atom's removal didn't predict the measured activation energies of eight whole etches of Si and SiO₂, and missed our mark. Three of those, all by halogens or their atoms, had a stage for which no path to a stable product was found, and the other five were off by 0.8 eV on average (about 80%). These checks, and any counts of repeated searches, are from calculations in our DFT code, another code. The quickest 26 of 28 steps that were searched afresh in both codes had the same sort of outcome, though in one a search found only a part of the path. Their r²SCAN+rVV10 barriers and other energies differed by a mean 0.018 eV (under 2%), and by at most 0.05 eV but for two reaction energies (0.13 and 0.28 eV), whose searches probably found different products. The other 2 weren't compared. RPBE has no dispersion term, so can put a state that dispersion binds, as it does a large adsorbed molecule, far too high. The methods' agreement is therefore also counted without it. A value “on a cluster” is a hybrid's on the slab, corrected to the named method on a cluster that is cut from it, and so isn't independent of that hybrid's."], "members": [{"member": "HCl", "note": "Its own record lists a doubt. Its path starts with one bond already parted, for which no saddle was located. In its adsorbed complex a proton is shared or has passed to a base.", "r²SCAN+rVV10": -1.55, "HSE06-D3(BJ)": -1.54, "rev-vdW-DF2": -1.46, "RPBE": -0.98}, {"member": "HF", "note": "Its own record lists a doubt. Its path starts with one bond already parted, for which no saddle was located. In its adsorbed complex a proton is shared or has passed to a base.", "r²SCAN+rVV10": -1.17, "CCSD(T) on a cluster": -0.9, "HSE06-D3(BJ)": -1.01, "rev-vdW-DF2": -1.14, "RPBE": -0.72, "ωB97M-V on a cluster": -0.95}], "agreement": {"margin": 0.03, "all methods but RPBE and CCSD(T) on a cluster and ωB97M-V on a cluster": {"on_each_member's_sign": {"agree": 2, "disagree": 0}, "on_each_pair's_order": {"agree": 1, "disagree": 0}}, "all methods": {"on_each_member's_sign": {"agree": 2, "disagree": 0}, "on_each_pair's_order": {"agree": 1, "disagree": 0}}, "HSE06-D3(BJ) against r²SCAN+rVV10": {"on_each_member's_sign": {"agree": 2, "disagree": 0}, "on_each_pair's_order": {"agree": 1, "disagree": 0}, "mean_difference": 0.085, "mean_absolute_difference_as_percent_of_the_mean_size": 6.2, "mean_absolute_difference_in_changes_between_members_as_percent_of_their_mean_size": 39.5}, "rev-vdW-DF2 against r²SCAN+rVV10": {"on_each_member's_sign": {"agree": 2, "disagree": 0}, "on_each_pair's_order": {"agree": 1, "disagree": 0}, "mean_difference": 0.06, "mean_absolute_difference_as_percent_of_the_mean_size": 4.4, "mean_absolute_difference_in_changes_between_members_as_percent_of_their_mean_size": 15.8}, "RPBE against r²SCAN+rVV10": {"on_each_member's_sign": {"agree": 2, "disagree": 0}, "on_each_pair's_order": {"agree": 1, "disagree": 0}, "mean_difference": 0.51, "mean_absolute_difference_as_percent_of_the_mean_size": 37.5, "mean_absolute_difference_in_changes_between_members_as_percent_of_their_mean_size": 31.6}}}, {"quantity": "the reaction energy, in eV", "methods_and_checks": ["Plane-wave PAW DFT on slabs in VASP 6.6.1, with no zero-point terms. A learned potential proposed the structures, r²SCAN+rVV10 converged them, and any other method is a single point on those. Where 17 saddles from the same search were set against experiments, mostly for small molecules on silicon and metals, r²SCAN+rVV10's energy from the gas was off by 0.38 eV on average (70% of their mean size), and too low in 16. Against seven measured activation energies of eliminations from silanes, halodisilanes and germanes in the gas, r²SCAN+rVV10 with zero-point terms was off by 0.18 eV on average (8%), and missed our mark on the changes between like reactions (0.28 eV off, or about 100% of their mean size). On those molecules ωB97M-V (7%) and CCSD(T) (5%) met our marks. The highest step of one atom's removal didn't predict the measured activation energies of eight whole etches of Si and SiO₂, and missed our mark. Three of those, all by halogens or their atoms, had a stage for which no path to a stable product was found, and the other five were off by 0.8 eV on average (about 80%). These checks, and any counts of repeated searches, are from calculations in our DFT code, another code. The quickest 26 of 28 steps that were searched afresh in both codes had the same sort of outcome, though in one a search found only a part of the path. Their r²SCAN+rVV10 barriers and other energies differed by a mean 0.018 eV (under 2%), and by at most 0.05 eV but for two reaction energies (0.13 and 0.28 eV), whose searches probably found different products. The other 2 weren't compared. RPBE has no dispersion term, so can put a state that dispersion binds, as it does a large adsorbed molecule, far too high. The methods' agreement is therefore also counted without it. A value “on a cluster” is a hybrid's on the slab, corrected to the named method on a cluster that is cut from it, and so isn't independent of that hybrid's."], "members": [{"member": "HCl", "note": "Its own record lists a doubt. In its adsorbed complex a proton is shared or has passed to a base.", "r²SCAN+rVV10": -1.35, "HSE06-D3(BJ)": -1.35, "rev-vdW-DF2": -1.3, "RPBE": -1.33, "ωB97M-V on a cluster": -1.29}, {"member": "HF", "note": "Its own record lists a doubt. In its adsorbed complex a proton is shared or has passed to a base.", "r²SCAN+rVV10": -1.36, "CCSD(T) on a cluster": -1.22, "HSE06-D3(BJ)": -1.25, "rev-vdW-DF2": -1.3, "RPBE": -1.47, "ωB97M-V on a cluster": -1.29}], "agreement": {"margin": 0.03, "all methods but RPBE and ωB97M-V on a cluster and CCSD(T) on a cluster": {"on_each_member's_sign": {"agree": 2, "disagree": 0}, "on_each_pair's_order": {"agree": 0, "disagree": 0, "too_close_to_tell": 1}}, "all methods": {"on_each_member's_sign": {"agree": 2, "disagree": 0}, "on_each_pair's_order": {"agree": 0, "disagree": 1}}, "HSE06-D3(BJ) against r²SCAN+rVV10": {"on_each_member's_sign": {"agree": 2, "disagree": 0}, "on_each_pair's_order": {"agree": 0, "disagree": 0, "too_close_to_tell": 1}, "mean_difference": 0.055, "mean_absolute_difference_as_percent_of_the_mean_size": 4.1, "mean_absolute_difference_in_changes_between_members_as_percent_of_their_mean_size": null}, "rev-vdW-DF2 against r²SCAN+rVV10": {"on_each_member's_sign": {"agree": 2, "disagree": 0}, "on_each_pair's_order": {"agree": 0, "disagree": 0, "too_close_to_tell": 1}, "mean_difference": 0.055, "mean_absolute_difference_as_percent_of_the_mean_size": 4.1, "mean_absolute_difference_in_changes_between_members_as_percent_of_their_mean_size": null}, "RPBE against r²SCAN+rVV10": {"on_each_member's_sign": {"agree": 2, "disagree": 0}, "on_each_pair's_order": {"agree": 0, "disagree": 0, "too_close_to_tell": 1}, "mean_difference": -0.045, "mean_absolute_difference_as_percent_of_the_mean_size": 4.8, "mean_absolute_difference_in_changes_between_members_as_percent_of_their_mean_size": null}, "ωB97M-V on a cluster against r²SCAN+rVV10": {"on_each_member's_sign": {"agree": 2, "disagree": 0}, "on_each_pair's_order": {"agree": 0, "disagree": 0, "too_close_to_tell": 1}, "mean_difference": 0.065, "mean_absolute_difference_as_percent_of_the_mean_size": 4.8, "mean_absolute_difference_in_changes_between_members_as_percent_of_their_mean_size": null}}}]}